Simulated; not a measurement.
{"kind": "a ferroelectric domain wall in a random alloy", "material": "Al₀.₆₆₇Gd₀.₃₃₃N", "phase": "wurtzite (P6₃mc), whose non-polar parent has flat hexagonal layers. That phase is assumed, and needn't be the stable one, nor switch in practice", "condition": "on its own relaxed lattice", "wall": "180° wall on (10-10), the zigzag inversion boundary IDB*", "method": "Plane-wave PAW DFT at 0 K, with no applied field and no zero-point energy, in the DFT code, whose builds are named with the runs below. The main method is r²SCAN+rVV10, on whose forces the structures were relaxed. The periodic cell has 216 sites and two walls, and is 26 Å long. It holds one random arrangement (number 1), with the guests spread evenly over the planes, and its lattice is the single domain's, relaxed in the host's shape. The wall's energy is the mean of four walls, from two cells in which the domains have changed places, so that the alloy's local preference for either domain cancels. One wall was then put at four places, 2.9 Å apart, which climbing elastic bands join, with the wall held flat, so that all the rows of atoms in one plane reverse together. A wall that moves row by row meets lower barriers. The learned potential PET-MAD proposed starts and steps. It relaxed 6 shaken copies of each single domain, 11 of each place of the wall and several starting paths for each band, and DFT tried the lowest. A copy of a single domain in which a row had reversed wasn't counted, though in a rich alloy one can be lower. The values in r²SCAN, PBEsol, LDA and HSE06 are single points on the main method's structures, stretched as each one's lattice of the pure host is, which tend to agree better than separate relaxations would. In a rich alloy the pure host's stretch leaves the other methods under stress. The DFT code's energies are on a shifted 2×2×1 k-mesh, at a cutoff of 540 eV (510 in HSE06). Its search for lower electronic states was on for each of those points, which were closed shells, without spin. Gd's 4f shell is held in the core, as in a 3+ ion.", "numerical_checks": "One arrangement in a small cell is only a sample. Along one series of AlScN the wall's energy strayed from a smooth trend by up to about 20%. Barriers hold only for the cell that is named, since in AlN eight lone defects' effects on one changed by 100% of their mean size, on average, in a cell of twice the area.", "series": ["The 180° wall on (10-10), the zigzag inversion boundary IDB*, in AlN alloyed with Gd, in arrangement 1, changing the share of its Al that is replaced", "The 180° wall on (10-10), the zigzag inversion boundary IDB*, in AlN with about 33% of its Al replaced, in arrangement 1, changing the guests"], "lab_check": "No measured barrier or binding energy was found, nor any directly measured wall energy, so those are unchecked. The main method met five of six marks on walls' structure and gap, which were set beforehand. At GaN's (10-10) wall one domain's Ga layers lie 7.5 pm along c from the other's N layers, against a measured 8 ± 1 (7% less), and the wall expands by 4.7 pm, against 0 ± 4, which is the miss (1.7% of the planes' spacing; Labat et al., doi:10.1021/acsnano.5b03857). That plane is lower than (11-20), as is seen. The gap there is unchanged within 0.4%, where luminescence suggests a fall of 0.55% (arXiv:1607.04036). That met its mark only barely, so small changes of a gap shouldn't be trusted. In GaN with 31% Sc, the steps between facing columns are 2% larger for the metals, and 15% smaller for N, than those imaged in a film that its authors modelled at that share (arXiv:2312.08645).", "doubts": ["Some of these results are doubtful; see the notes after them."], "wall_energy_mJ_per_m2": {"r²SCAN+rVV10": 108, "r²SCAN": 100, "PBEsol": 94, "LDA": 101, "HSE06": 96}, "mean_barrier_of_the_three_steps_in_both_directions_mJ_per_m2": {"r²SCAN+rVV10": 380, "r²SCAN": 377, "PBEsol": 342, "LDA": 359, "HSE06": 371}, "agreement": "The methods agree on the sign of the wall's energy, and span 13% of the largest value. The methods agree on the sign of the mean barrier to one step of the wall, and span 10% of the largest value.", "frame": "The wall lies in the xy plane, with the domain A above it and B below, and a step moves it upwards, so that B grows. From the non-polar parent, A's cations are shifted against its anions towards +x, and B's towards −x, and at a 90° wall both towards +z as well. A row is a line of atoms along x.", "steps": [{"band": 1, "cations_in_the_rows_that_reverse": {"Al": 8, "Gd": 4}, "barrier_upwards_and_downwards_eV": {"r²SCAN+rVV10": [1.766, 2.934], "r²SCAN": [1.763, 2.912], "PBEsol": [1.694, 2.754], "LDA": [1.708, 2.811], "HSE06": [1.701, 2.862]}}, {"band": 2, "cations_in_the_rows_that_reverse": {"Al": 8, "Gd": 4}, "barrier_upwards_and_downwards_eV": {"r²SCAN+rVV10": [3.115, 2.761], "r²SCAN": [3.139, 2.787], "PBEsol": [2.847, 2.476], "LDA": [2.925, 2.549], "HSE06": [3.143, 2.769]}}, {"band": 3, "cations_in_the_rows_that_reverse": {"Al": 8, "Gd": 4}, "barrier_upwards_and_downwards_eV": {"r²SCAN+rVV10": [2.712, 1.626], "r²SCAN": [2.665, 1.602], "PBEsol": [2.333, 1.398], "LDA": [2.473, 1.482], "HSE06": [2.582, 1.512]}}], "in_r²SCAN+rVV10": {"lattice_Å": {"a": 3.357, "c": 5.209}, "shift_between_the_domains_as_a_share_of_the_pure_host's": 0.967, "wall's_area_in_the_cell_Å2": 104.9, "pure_host's_wall_energy_mJ_per_m2": 257, "bonds_and_charges": {"about": "An ion's neighbours are the counter-ions within 1.27 times the mean of its three shortest bonds.", "in_a_single_domain": {"Al": {"ions_by_number_of_neighbours": {"4": 72}, "shortest_mean_longest_bond_Å": [1.815, 1.934, 2.306], "least_and_most_Bader_charge": [2.45, 2.5]}, "N": {"least_and_most_Bader_charge": [-2.5, -1.76]}, "Gd": {"ions_by_number_of_neighbours": {"4": 24, "5": 12}, "shortest_mean_longest_bond_Å": [2.154, 2.298, 2.855], "least_and_most_Bader_charge": [1.82, 1.94]}}, "within_2.9_Å_of_the_walls": {"Al": {"ions_by_number_of_neighbours": {"4": 32}, "shortest_mean_longest_bond_Å": [1.823, 1.925, 2.343], "least_and_most_Bader_charge": [2.46, 2.5]}, "N": {"least_and_most_Bader_charge": [-2.5, -1.77]}, "Gd": {"ions_by_number_of_neighbours": {"4": 11, "5": 5}, "shortest_mean_longest_bond_Å": [2.153, 2.277, 2.656], "least_and_most_Bader_charge": [1.82, 1.95]}}}}, "gap_on_the_k-mesh,_which_misses_Γ,_in_a_single_domain_and_with_the_walls_eV": {"r²SCAN+rVV10": [3.12, 3.07], "HSE06": [3.89, 3.84]}, "structure_in_r²SCAN+rVV10": {"about": "The atoms within 2.9 Å of the plane where the domains were joined, in Å.", "cell": [[10.418, 0.0, 0.0], [0.0, 10.072, 0.0], [-0.222, 1.523, 26.086]], "atoms": ["Al -0.440 6.503 -1.933", "N 3.088 6.868 -1.951", "Al -0.331 -0.094 -2.029", "N 2.626 -0.410 -2.098", "Al -0.394 3.534 -1.976", "N 3.263 3.515 -2.295", "Al 4.990 6.592 -1.876", "N 8.106 6.368 -2.025", "Gd 4.905 -0.084 -1.819", "N 8.178 0.189 -1.777", "Al 5.070 3.417 -2.037", "N 8.096 3.397 -2.012", "Al 2.108 8.217 -1.095", "N 0.039 8.277 -0.994", "Gd 2.288 1.684 -1.502", "N 0.072 1.724 -1.566", "Gd 2.475 5.032 -0.945", "N 0.122 5.003 -0.841", "Gd 7.860 8.306 -0.825", "N 5.580 8.093 -0.858", "Al 7.584 1.817 -1.064", "N 5.670 1.911 -0.987", "Al 7.425 4.897 -1.076", "N 5.445 4.980 -1.013", "Al 0.311 8.241 1.033", "N 2.203 8.079 0.769", "Gd -0.093 1.635 0.773", "N 2.137 1.632 0.676", "Al 0.367 5.081 1.117", "N 2.253 5.099 1.271", "Al 5.580 8.350 1.046", "N 7.414 8.579 1.385", "Al 5.755 1.742 0.889", "N 7.790 1.727 0.945", "Al 5.567 4.893 0.883", "N 7.469 4.704 0.794", "Gd 2.836 9.983 1.782", "N -0.391 9.796 2.080", "Gd 2.826 3.185 2.073", "N -0.263 3.540 2.033", "Al 2.954 6.688 1.855", "N -0.188 6.697 1.963", "Al 8.057 10.188 1.999", "N 5.102 10.183 1.725", "Al 8.233 3.388 1.893", "N 5.102 3.269 1.736", "Gd 8.021 6.528 1.932", "N 4.978 6.621 1.801"]}, "notes_on_the_results": {"doubts": ["As those two cells relaxed, 1 of their 108 rows moved by over a third of a reversal, so the walls aren't all flat."]}, "run_times": ["r²SCAN+rVV10 relaxation of the unit cell, with starts or steps proposed by the learned potential PET-MAD, and its Berry phases (4 atoms): 26 s on 8 vCPUs (AMD EPYC).", "r²SCAN+rVV10 relaxations and elastic bands of a clean wall in the DFT code, with starts or steps proposed by the learned potential PET-MAD (36 atoms): 259 s on 8 vCPUs (AMD EPYC).", "r²SCAN+rVV10 single points, with a search for lower electronic states (36 atoms): 39 s on 8 vCPUs (AMD EPYC).", "r²SCAN+rVV10 relaxations of the alloy's two single domains, in the DFT code, with starts or steps proposed by the learned potential PET-MAD (216 atoms): 886 s on 16 vCPUs (Intel Xeon).", "r²SCAN+rVV10 relaxations of the alloy with the wall at one place, in the DFT code, with starts or steps proposed by the learned potential PET-MAD, 5 runs (216 atoms): 253 to 432 s each on 16 vCPUs (AMD EPYC).", "r²SCAN+rVV10 elastic bands of one step of the wall, in the DFT code, with starts or steps proposed by the learned potential PET-MAD, 3 runs (216 atoms): 1,985 to 4,777 s each on 16 vCPUs (AMD EPYC).", "r²SCAN+rVV10 single points, with a search for lower electronic states (216 atoms): 1,292 s on 16 vCPUs (AMD EPYC).", "r²SCAN relaxation of the unit cell, with starts or steps proposed by the learned potential PET-MAD, and its Berry phases (4 atoms): 22 s on 8 vCPUs (AMD EPYC).", "r²SCAN single points, with a search for lower electronic states (216 atoms): 1,358 s on 16 vCPUs (AMD EPYC).", "PBEsol relaxation of the unit cell, with starts or steps proposed by the learned potential PET-MAD, and its Berry phases (4 atoms): 20 s on 8 vCPUs (AMD EPYC).", "PBEsol single points, with a search for lower electronic states (216 atoms): 988 s on 16 vCPUs (AMD EPYC).", "LDA relaxation of the unit cell, with starts or steps proposed by the learned potential PET-MAD, and its Berry phases (4 atoms): 17 s on 8 vCPUs (AMD EPYC).", "LDA single points, with a search for lower electronic states (216 atoms): 914 s on 16 vCPUs (AMD EPYC).", "HSE06 relaxation of the unit cell, with starts or steps proposed by the learned potential PET-MAD (4 atoms): 19 s on 8 vCPUs (AMD EPYC).", "HSE06 single points, with a search for lower electronic states (216 atoms): 164 s on one H200."]}